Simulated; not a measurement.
{"material": "amorphous SiO₂/largely crystalline HfO₂ with an oxide layer of 50% Ba and 50% Te", "family": "dipole layers between amorphous silica and largely crystalline hafnia", "design": {"dopant": "Te", "codopant": "Ba", "share": 50}, "added_cations_1e14_per_cm2": {"Ba": 3.63, "Te": 3.63}, "method": "Learned potentials made this structure. NEP89 quenched the two films, and PET-MAD relaxed them, and then, with every mass set to 25 u, melted the middle of the stack at 5000 K, held it at 3200 K for 4.5 ps, cooled it to 1400 K in 9 ps and then to 100 K, and relaxed it. r²SCAN at 500 eV (PAW, Γ point, dipole correction) then relaxed it for up to 12 steps, towards 0.12 eV/Å. Atoms tagged 0 stayed where the potentials put them, and those tagged 2 moved as one body. The undoped stacks' and crystalline oxides' values were calculated beforehand in the DFT code, with the same PAW files. A threshold shift is the vacuum step of a blank, which is the same stack with a layer of HfO₂, less this stack's.", "check_against_measurements": "This method missed its check: for six elements, differences between mean shifts were 0.32 V off, where 0.25 was allowed and predicting no change gives 0.44. That supports a large change's direction, and not its size. The other quantities are unchecked. No measured shift was compared for Ba. No measured shift was compared for Te.", "limits": "There is no silicon channel, gate metal or fixed charge, and the layer was put at the interface by hand. The potentials have no explicit long-range electrostatics. PET-MAD's energies favour large dipoles more than r²SCAN's do, so it probably exaggerates differences between layers. The slab's free faces can set its gap. The melt's height is fixed by an assumed volume for each oxide, which the added thickness mostly repeats.", "note": "This is one small glass. Its step scatters from glass to glass by 0.6 to 1.2 V, depending on the layer, so only the mean of many is a prediction. A state's shares are as the DFT code divides it among the atoms, and another division would give other shares.", "zero_of_the_shifts": "The blank only adds HfO₂ to HfO₂, which should shift nothing, yet its vacuum step lies 0.26 ± 0.05 V from that of the stack with no layer, for an unknown cause. So the zero of these shifts is unsure by about that much, and those from the blank were mostly more negative than the measured ones.", "threshold_shift_of_all_cells_V": {"mean": -1.042, "standard_error": 0.08, "cells": 127, "mean_from_the_stack_with_no_layer": -0.766}, "r2SCAN": {"vacuum_step_hafnia_less_silica_eV": 0.693, "slab_gap_eV": 2.282, "highest_filled_state_shares": {"O": 0.95, "Si": 0.0, "Hf": 0.05, "Ba": 0.0, "Te": 0.0}, "lowest_empty_state_shares": {"O": 0.43, "Si": 0.04, "Hf": 0.0, "Ba": 0.01, "Te": 0.52}, "threshold_shift_V": -2.286, "largest_force_left_eV_per_angstrom": 0.218, "dopants": {"Ba": {"effective_coordination_number": 6.79, "oxygen_bond_angstrom": 2.767, "share_of_its_oxygens_on_Si": 0.2, "share_of_its_oxygens_on_Hf": 0.76}, "Te": {"effective_coordination_number": 2.93, "oxygen_bond_angstrom": 1.88, "share_of_its_oxygens_on_Si": 0.42, "share_of_its_oxygens_on_Hf": 0.42}}, "Si_O_Si_bridges": 42, "oxygens_on_one_Si": 12, "O_O_bonds": 0}, "structure_from_the_learned_potentials": {"cell_angstrom": [10.5, 10.5, 30.0], "elements": "O O O Si O Si O Si O O O Si Si O Si O Si O O Si O O O Si Si O O O Si Si O Si O Si O Si O Si O Si O O Si O Si O O O O Si O O O O O O O O O O Si O Si O Si O O O O O Si O O O O O Hf O Hf Hf Hf Hf O O O O Hf O O Hf O O Hf O O Hf O O Hf O O O Hf O O O O Hf O Hf Hf O O O Hf O Hf O Hf O Hf O O Hf O O O O O O O O O O Hf Hf O Hf O Hf O O Hf O O O Ba O Te Ba O O O O Te O Te O O O Ba Te Ba O", "tags": "00010110010111000001011011011100011010101001101101001010110000110101000111112111221121212222221222112111212122122211121211122221211211212212211211111111111111111111", "positions_angstrom": [[5.747, 2.725, 7.705], [1.735, 3.892, 5.737], [0.318, 4.396, 7.883], [6.382, 2.87, 9.17], [6.294, 5.914, 7.566], [3.95, 4.372, 10.52], [0.168, 4.264, 10.533], [0.259, 4.372, 6.256], [9.318, 0.576, 5.475], [5.883, 7.866, 11.879], [5.131, 6.697, 5.47], [9.755, 9.955, 10.845], [1.05, 4.881, 9.303], [10.415, 3.374, 18.92], [8.843, 1.992, 6.135], [10.344, 5.91, 5.853], [7.461, 5.685, 8.668], [9.013, 8.357, 6.115], [1.593, 8.544, 7.839], [6.697, 10.374, 10.424], [6.5, 4.325, 5.514], [8.154, 9.661, 10.69], [7.981, 4.645, 18.088], [5.953, 2.95, 6.116], [1.494, 8.087, 9.384], [5.774, 9.269, 9.615], [3.918, 0.04, 8.702], [1.053, 4.827, 12.978], [8.154, 5.704, 13.356], [4.277, 8.987, 9.011], [9.634, 3.344, 5.645], [9.035, 6.769, 6.317], [1.346, 0.962, 8.508], [10.427, 3.944, 12.118], [9.239, 0.944, 14.371], [6.416, 5.857, 5.936], [0.315, 8.834, 10.261], [2.049, 9.017, 6.356], [6.837, 1.382, 9.754], [10.226, 0.905, 8.538], [7.145, 6.449, 10.055], [4.352, 7.884, 7.808], [3.193, 3.701, 6.465], [1.13, 6.51, 9.441], [6.108, 6.366, 11.304], [0.735, 9.336, 5.499], [3.018, 8.442, 9.974], [4.681, 5.808, 10.742], [9.304, 1.963, 7.704], [4.604, 2.972, 16.836], [8.743, 6.346, 7.89], [9.842, 10.011, 7.812], [7.878, 5.428, 14.943], [4.4, 3.028, 5.552], [6.715, 5.525, 12.534], [3.531, 5.275, 6.946], [5.121, 3.357, 10.072], [3.473, 3.813, 11.991], [7.236, 1.981, 5.8], [2.794, 10.474, 6.464], [9.833, 9.723, 6.211], [7.792, 6.409, 5.362], [10.438, 1.037, 13.36], [1.191, 5.842, 18.068], [3.943, 6.858, 6.572], [9.884, 0.883, 10.095], [7.516, 4.09, 8.984], [9.03, 4.479, 12.677], [2.828, 7.73, 5.759], [3.059, 2.506, 7.587], [2.815, 0.906, 7.817], [5.963, 0.061, 11.9], [4.182, 4.378, 19.857], [10.26, 4.322, 16.309], [9.176, 2.83, 21.041], [10.209, 7.171, 15.975], [0.442, 5.572, 24.208], [3.087, 3.282, 16.361], [0.578, 2.003, 20.253], [0.606, 9.292, 20.214], [2.193, 8.237, 23.103], [7.441, 5.573, 24.208], [1.85, 0.329, 20.519], [10.233, 8.755, 18.386], [7.442, 6.826, 22.624], [4.495, 0.452, 19.772], [9.191, 8.236, 23.106], [6.982, 10.207, 19.829], [7.44, 4.102, 22.82], [5.688, 2.986, 23.11], [0.44, 9.352, 22.82], [9.19, 4.425, 24.635], [7.443, 0.321, 24.214], [7.439, 1.575, 22.632], [6.477, 5.572, 20.224], [0.441, 0.32, 24.214], [5.696, 9.674, 24.636], [2.191, 4.423, 24.638], [3.713, 2.341, 20.208], [2.069, 3.089, 21.131], [7.444, 9.354, 22.817], [5.934, 2.695, 20.867], [7.742, 1.424, 20.576], [1.46, 0.893, 14.018], [5.686, 1.618, 24.586], [3.197, 6.432, 13.332], [2.19, 6.866, 24.576], [3.682, 9.168, 19.947], [5.691, 6.868, 24.578], [3.94, 5.573, 24.206], [6.24, 3.977, 18.98], [3.938, 4.1, 22.818], [9.189, 9.672, 24.638], [9.193, 1.616, 24.586], [1.171, 7.704, 17.32], [9.293, 8.282, 20.766], [1.271, 3.815, 17.576], [2.189, 1.613, 24.589], [8.86, 5.755, 16.645], [5.689, 4.427, 24.632], [5.896, 0.564, 18.129], [7.951, 7.361, 17.748], [7.255, 2.113, 18.735], [2.189, 2.983, 23.113], [0.441, 6.825, 22.623], [3.942, 6.826, 22.623], [2.194, 9.671, 24.633], [5.213, 8.144, 20.89], [9.194, 6.866, 24.58], [2.192, 2.335, 18.822], [2.187, 8.196, 21.024], [0.441, 1.573, 22.631], [4.035, 6.993, 18.906], [8.861, 7.124, 13.174], [9.189, 2.985, 23.112], [4.688, 6.146, 20.67], [3.938, 1.574, 22.631], [5.694, 8.237, 23.104], [4.752, 2.414, 18.401], [3.943, 0.32, 24.214], [3.946, 9.353, 22.82], [9.645, 0.419, 20.019], [8.304, 8.922, 18.902], [0.441, 4.1, 22.821], [5.467, 1.679, 16.275], [2.622, 4.43, 9.579], [0.785, 7.697, 13.596], [1.01, 9.409, 15.815], [1.884, 0.58, 15.914], [8.268, 9.094, 15.117], [4.819, 9.225, 17.868], [0.07, 2.37, 12.422], [10.273, 10.175, 12.374], [2.134, 8.972, 18.632], [2.885, 4.656, 13.605], [0.622, 1.708, 16.639], [4.904, 9.194, 12.789], [3.061, 7.475, 16.342], [5.714, 9.113, 14.406], [5.469, 4.338, 17.06], [8.568, 2.335, 16.467], [4.723, 7.428, 17.19], [9.353, 5.491, 20.398], [7.592, 10.188, 17.348]]}, "structure_after_r2SCAN": {"cell_angstrom": [10.5, 10.5, 30.0], "elements": "O O O Si O Si O Si O O O Si Si O Si O Si O O Si O O O Si Si O O O Si Si O Si O Si O Si O Si O Si O O Si O Si O O O O Si O O O O O O O O O O Si O Si O Si O O O O O Si O O O O O Hf O Hf Hf Hf Hf O O O O Hf O O Hf O O Hf O O Hf O O Hf O O O Hf O O O O Hf O Hf Hf O O O Hf O Hf O Hf O Hf O O Hf O O O O O O O O O O Hf Hf O Hf O Hf O O Hf O O O Ba O Te Ba O O O O Te O Te O O O Ba Te Ba O", "tags": "00010110010111000001011011011100011010101001101101001010110000110101000111112111221121212222221222112111212122122211121211122221211211212212211211111111111111111111", "positions_angstrom": [[5.747, 2.725, 7.705], [1.735, 3.892, 5.737], [0.318, 4.396, 7.883], [6.372, 2.868, 9.184], [6.294, 5.914, 7.566], [3.923, 4.375, 10.474], [0.156, 4.328, 10.548], [0.259, 4.372, 6.256], [9.318, 0.576, 5.475], [5.747, 7.836, 11.846], [5.131, 6.697, 5.47], [9.729, 9.951, 10.832], [1.037, 4.886, 9.308], [9.884, 3.454, 18.692], [8.843, 1.992, 6.135], [10.344, 5.91, 5.853], [7.461, 5.685, 8.668], [9.013, 8.357, 6.115], [1.593, 8.544, 7.839], [6.664, 10.369, 10.44], [6.5, 4.325, 5.514], [8.128, 9.668, 10.678], [7.438, 4.622, 17.731], [5.953, 2.95, 6.116], [1.487, 8.088, 9.385], [5.769, 9.265, 9.594], [3.918, 0.04, 8.702], [1.041, 4.764, 13.032], [8.023, 5.738, 13.22], [4.272, 8.986, 9.009], [9.634, 3.344, 5.645], [9.035, 6.769, 6.317], [1.346, 0.962, 8.508], [10.39, 3.966, 12.131], [8.911, 0.974, 14.086], [6.416, 5.857, 5.936], [0.292, 8.829, 10.234], [2.049, 9.017, 6.356], [6.816, 1.378, 9.754], [10.226, 0.905, 8.538], [7.124, 6.504, 10.006], [4.352, 7.884, 7.808], [3.193, 3.701, 6.465], [1.136, 6.514, 9.41], [6.038, 6.375, 11.212], [0.735, 9.336, 5.499], [3.007, 8.453, 9.964], [4.647, 5.822, 10.556], [9.304, 1.963, 7.704], [4.035, 2.911, 16.488], [8.743, 6.346, 7.89], [9.842, 10.011, 7.812], [7.644, 5.544, 14.78], [4.4, 3.028, 5.552], [6.606, 5.44, 12.378], [3.531, 5.275, 6.946], [5.089, 3.335, 10.055], [3.446, 3.89, 11.958], [7.236, 1.981, 5.8], [2.794, 10.474, 6.464], [9.833, 9.723, 6.211], [7.792, 6.409, 5.362], [10.269, 1.081, 13.302], [0.221, 5.891, 17.715], [3.943, 6.858, 6.572], [9.861, 0.877, 10.077], [7.516, 4.09, 8.984], [8.986, 4.522, 12.643], [2.828, 7.73, 5.759], [3.059, 2.506, 7.587], [2.815, 0.906, 7.817], [5.89, 0.016, 11.889], [3.602, 4.373, 19.448], [9.786, 4.167, 15.937], [8.586, 2.825, 20.709], [9.812, 7.233, 15.608], [-0.119, 5.574, 23.87], [2.502, 3.22, 16.041], [-0.003, 2.009, 19.982], [0.081, 9.324, 19.929], [1.632, 8.238, 22.765], [6.88, 5.575, 23.87], [1.29, 0.356, 20.236], [9.743, 8.908, 18.053], [6.882, 6.827, 22.286], [3.937, 0.436, 19.427], [8.63, 8.238, 22.768], [6.404, 10.212, 19.497], [6.879, 4.103, 22.482], [5.128, 2.987, 22.772], [-0.12, 9.353, 22.482], [8.629, 4.427, 24.297], [6.882, 0.322, 23.876], [6.878, 1.576, 22.294], [5.903, 5.541, 19.861], [-0.12, 0.321, 23.876], [5.135, 9.675, 24.298], [1.63, 4.425, 24.3], [3.159, 2.322, 19.869], [1.526, 3.094, 20.785], [6.883, 9.356, 22.479], [5.36, 2.692, 20.508], [7.161, 1.436, 20.249], [1.209, 1.026, 14.096], [5.125, 1.619, 24.248], [3.037, 6.586, 12.997], [1.629, 6.867, 24.238], [3.171, 9.151, 19.676], [5.13, 6.87, 24.24], [3.379, 5.574, 23.868], [5.685, 3.962, 18.596], [3.377, 4.101, 22.48], [8.628, 9.673, 24.3], [8.632, 1.617, 24.248], [0.643, 7.781, 17.053], [8.757, 8.304, 20.435], [0.676, 3.757, 17.304], [1.628, 1.615, 24.251], [8.633, 5.744, 16.528], [5.128, 4.429, 24.294], [5.358, 0.529, 17.788], [7.615, 7.351, 17.549], [6.69, 2.103, 18.377], [1.628, 2.984, 22.775], [-0.12, 6.826, 22.285], [3.381, 6.827, 22.285], [1.633, 9.672, 24.295], [4.682, 8.086, 20.548], [8.633, 6.868, 24.242], [1.623, 2.261, 18.484], [1.641, 8.196, 20.69], [-0.12, 1.574, 22.293], [3.441, 6.965, 18.598], [8.67, 7.159, 12.9], [8.628, 2.986, 22.774], [4.122, 6.081, 20.362], [3.377, 1.576, 22.293], [5.133, 8.238, 22.766], [4.197, 2.382, 18.048], [3.382, 0.322, 23.876], [3.385, 9.354, 22.482], [9.064, 0.425, 19.718], [7.819, 8.981, 18.634], [-0.12, 4.101, 22.483], [4.875, 1.623, 15.899], [2.595, 4.397, 9.528], [0.605, 7.727, 13.454], [0.595, 9.456, 15.614], [1.411, 0.625, 15.999], [8.036, 9.068, 14.944], [4.283, 9.177, 17.521], [-0.035, 2.377, 12.32], [10.275, 10.185, 12.332], [1.652, 9.018, 18.327], [2.907, 4.844, 13.526], [-0.022, 1.649, 16.52], [4.714, 9.167, 12.686], [2.515, 7.351, 16.054], [5.414, 9.033, 14.329], [4.902, 4.285, 16.654], [7.908, 2.377, 16.023], [4.18, 7.384, 16.915], [8.688, 5.535, 20.143], [7.058, 10.189, 17.023]]}, "run_times": ["melt and quench of 2 cells with the learned potential PET-MAD, 64 runs (164 atoms): 2,436 to 5,922 s each on 4 vCPUs (AMD EPYC, Intel Xeon).", "r²SCAN relaxation, 127 runs (164 atoms): 134 to 1,048 s each on 16 vCPUs (AMD EPYC, Intel Xeon).", "HSE06 single point, 4 runs (164 atoms): 400 to 877 s each on 16 vCPUs (AMD EPYC, Intel Xeon)."]}